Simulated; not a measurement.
{"formula": "La2Rh3Au", "space_group": "R-3m", "property": "plasma frequency and Fermi velocity", "method": {"name": "r²SCAN", "program": "The DFT code and BoltzTraP2 26.3.1", "known_error": "In our tests on 28 metals, its plasma frequencies missed the measured ones by 13% in the median and were mostly too high, most of all in the magnets Fe and FeSn, at 1.7 and 2.6 times the measured."}, "notes": ["BoltzTraP2 interpolated the bands from 489 irreducible k-points. The sums over the Fermi surface are at 300 K, without spin–orbit coupling. The plasma frequency is Drude's, unscreened. All electrons are taken to have one mean free path λ, which isn't calculated. Correlations that make electrons heavier are left out."], "structure": {"cell": {"a": 5.534, "c": 13.192}, "sites": [["La", "6c", 0, 0, 0.3759], ["Rh", "9d", 0.5, 0, 0.5], ["Au", "3a", 0, 0, 0]], "relaxed_in": "r²SCAN", "starting_structure": "a calculated one from the Alexandria database"}, "values": {"plasma_frequency_eV": 3.63, "rms_fermi_velocity_1e5_m_per_s": 3.88, "resistivity_times_mean_free_path_1e-16_ohm_m2": 15.1, "lowest_plasma_frequency_eV": 3.59, "highest_plasma_frequency_eV": 3.64, "resistivity_times_mean_free_path_along_best_axis_1e-16_ohm_m2": 14.7, "resistivity_times_mean_free_path_along_worst_axis_1e-16_ohm_m2": 16.0}, "ground_state": {"method": "r²SCAN", "program": "dft", "energy_above_hull_meV_per_atom": 47, "magnetic_order": "none"}, "notes_on_the_results": {"notes": ["The plasma frequency is 3.64 eV in the ab plane and 3.59 along c, with a root mean square of 3.63. On their own k-mesh, these sums have 0.65 states per eV and atom at the Fermi level.", "The resistivity times λ is 14.7 × 10⁻¹⁶ Ω m² in the ab plane and 16.0 along c, with a harmonic mean of 15.1."]}, "run_times": {"this_property": ["r²SCAN single point with band energies, 2 runs (6 atoms, 7×7×7 k-mesh): 12 s (bands at 77 k-points) and 18 s (bands at 189 k-points) on 4 vCPUs (Intel Xeon).", "r²SCAN single point with band energies, 3 runs (6 atoms, 7×7×7 k-mesh): from 11 s to 11 s (both of those: bands at 320 k-points) on 16 vCPUs (AMD EPYC), summing to 33 s.", "BoltzTraP2, band interpolation and Boltzmann transport, 3 runs (6 atoms, 6 bands): from 4 s (77 irreducible k-points) to 5 s (489 irreducible k-points) on 4 vCPUs (AMD EPYC), summing to 13 s.", "Together these used 12 vCPU-minutes."]}}